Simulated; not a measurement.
{"fragment": "HCOOH", "formula": "CH2O2", "covered_by": "chd*, 2 in the cell, or 1.3 a nm²", "abbreviations": {"chd": "1,3-cyclohexadiene, C6H8"}, "face": "Ru(0001)", "about": "Part of a network of reactions for the thermal atomic layer deposition of Ru on itself. The slab was cut from the crystal at rev-vdW-DF2's lattice (a = 2.711, c = 4.276 Å), and is 6.4 Å thick, with its lowest 50% of atoms held. In rev-vdW-DF2's tests of this slab with Cl, CO and an adatom, a finer k-mesh than the energies' moved an energy of adsorption by up to 0.01 eV (0.5%), a wider cell (where the site was the same) by 0.01 eV (0.6%), and more held layers by 0.07 eV (3.3%), where the percentages are of those energies' mean size.", "method": "Plane-wave PAW DFT in our DFT code. rev-vdW-DF2 made the structures and vibrations, from starts that learned potentials proposed, and r²SCAN+rVV10, optB88-vdW and RPBE are single points on those structures. optB88-vdW is close kin to rev-vdW-DF2, so their agreement shows little. RPBE has no dispersion, so it binds large fragments too weakly, to the slab and to each other. A star marks what is adsorbed. Energies are electronic, with no zero-point energy unless they say so. PET-MAD ran with D3 dispersion. The slab is Ru100, with its lowest 50 atoms held, in a cell of 1.59 nm² by 25 Å, with a dipole correction. Its k-mesh is 2×2 shifted for structures and 3×3 shifted for energies, which are extrapolated from a Gaussian smearing of 0.2 eV. Each energy had a search for lower electronic states. rev-vdW-DF2's also tested for a magnet, and the other methods have spin only where it found one. In a bond or a structure the slab's atoms are marked (s) and the layer's (l), and z is from the slab's highest atom under the layer alone. Atoms count as bonded within 1.22 times the sum of their covalent radii plus 0.1 Å, and hollows of different stacking aren't told apart. Wavenumbers are with the slab held still, so by the reduced mass the stretch of a bond to one of its atoms is too low, by up to about half where that atom is much the lighter. The layer is held still too, so the stretch of a heavy atom's bond to one of its light atoms can be several times too low. The layer's copies are spectators, and whatever the equation names is added to them. Every structure has that same count, which stay whole on the slab but are arranged anew, and its energy is taken against the layer alone, as its own search arranged it, which needn't be the lowest way. What is added can squeeze the spectators into the rest of a small cell, which can cost more than on a wide face at this coverage. Only a metal atom that is added, bare or in a complex, may bond to spectators, and not if one of its ligands is their like. Any other bond to one counts as another species, and so as another step. Whether such a layer would form, or last at a process's temperature, isn't tested here.", "the_layer_alone_in_rev-vdW-DF2": {"copies_by_their_bonds": {"C to 1 Ru (×3); C to 2 Ru; H to 1 Ru": 2}}, "known_errors": ["Against 9 binding energies of H, O and small molecules on Ru, Rh and Ir, derived from measurements, the mean absolute error was 0.33 eV (29% of the mean size) in rev-vdW-DF2, 0.49 (43%) in r²SCAN+rVV10, 0.33 (29%) in optB88-vdW and 0.29 (25%) in RPBE. In rev-vdW-DF2, all of them were too strong. RPBE's error is mostly that of NH₃ and two alkanes, which it binds too weakly or not at all. In rev-vdW-DF2, 7 differences between them of over 0.2 eV (0.61 on average) were 25% off, and 100% had the right sign. So rev-vdW-DF2 missed our pass mark (0.2 eV and 25%, with differences under 50% off and 85% right in sign). Trends between faces are barely tested. No measured case had a halogen, a precursor or a large ligand, or was on Mo or a compound.", "That check is of clean faces. Among spectators only two values were checked, water's binding among O on Ru and CO's barrier to burning among O on Rh (with 0.44 of a layer, against the measured 0.5), and the mean absolute error was 0.18 eV (20% of the mean size) in rev-vdW-DF2, 0.33 (37%) in r²SCAN+rVV10, 0.18 (21%) in optB88-vdW and 0.27 (30%) in RPBE. These are too few for a pass.", "A lower arrangement may exist. A fragment that is no step's reactant has seldom had such a start.", "Of 161 random states and tops on covered faces, a search twice as long from another seed found one lower by over 0.1 eV for 29 (18%), by 1.12 eV at most, and only a higher one for 25. It found one for 1 of the 2 that had none.", "In 14 random cases with no spin in the narrower cells, VASP's r²SCAN+rVV10 gave the saddles' heights over their two ends within 0.008 eV of this program's on average (1.0% of their mean size), and 0.04 eV at worst."], "search": "The learned potential PET-MAD relaxed 73 starts, and then 32 changes to the lowest. Some were set aside, as it broke up (5 starts). Another learned potential relaxed the lowest again. DFT relaxed 4 of the proposed structures.", "reaction": "HCOOH(g) → HCOOH*", "its_energy_eV": {"covered": {"rev-vdW-DF2": -0.77, "r²SCAN+rVV10": -0.95, "optB88-vdW": -0.83, "RPBE": -0.01, "range": "0.94 eV, 147% of their mean size (0.18 eV without RPBE)", "signs": "too near zero to tell"}, "clean": {"rev-vdW-DF2": -0.84, "r²SCAN+rVV10": -1.02, "optB88-vdW": -0.86, "RPBE": -0.19}}, "rise_from_the_clean_face_eV": {"rev-vdW-DF2": 0.07, "r²SCAN+rVV10": 0.07, "optB88-vdW": 0.03, "RPBE": 0.18, "range": "0.15 eV, of values near zero (0.04 eV without RPBE)", "signs": "too near zero to tell"}, "in_rev-vdW-DF2": {"bonded": "O to 1 Ru", "bonded_on_the_clean_face": "O to 1 Ru", "bonds_to_the_slab_Å": {"O1–Ru(s)": [2.2]}, "own_bonds_Å": {"O1–C2": 1.24, "C2–H3": 1.1, "C2–O4": 1.31, "O4–H5": 1.04}, "bader_charge_e": -0.12, "bader_charges_e": {"O1": -1.15, "C2": 1.55, "H3": 0.08, "O4": -1.11, "H5": 0.5}, "work_function_eV": {"the_layer_alone": 4.05, "with_it": 3.82}, "wavenumbers_cm-1": "64 80 118 150 237 291 655 752 956 1143 1281 1349 1580 2478 2981", "to_the_nearest_spectators_Å": ["C2–H(l) 2.64", "O1–H(l) 3.01"], "structure_Å": "O1 0.00 0.00 2.11; C2 -0.09 -0.83 3.02; H3 -0.22 -0.50 4.06; O4 -0.06 -2.13 2.91; H5 0.02 -2.40 1.90; Ru(s) 0.11 -0.33 -0.06; H(l) 2.53 -0.82 3.36; H(l) 1.98 2.27 2.04"}, "notes": ["Some of the clean face's values are from a cell of another width."], "run_times": ["a search for a fragment's layers with the learned potential PET-MAD (226 atoms): 4,389 s on 16 vCPUs (AMD EPYC).", "anneals by molecular dynamics, and relaxations with a learned potential, and not DFT (128 atoms): 90 s on one shared H100.", "relaxations with a learned potential, and not DFT, 2 runs (128 to 133 atoms): 2 s each on one shared H100.", "rev-vdW-DF2 relaxation of a slab in our DFT code, 9 runs (128 to 133 atoms): 242 to 697 s each on 16 vCPUs (AMD EPYC, Intel Xeon).", "rev-vdW-DF2 single point on a slab in our DFT code, with a search for lower electronic states, 3 runs (128 to 133 atoms): 69 to 1,990 s each on 16 vCPUs (AMD EPYC, Intel Xeon).", "a search for a fragment's poses with the learned potential PET-MAD (105 atoms): 618 s on 16 vCPUs (AMD EPYC).", "a search for a fragment's poses among spectators with the learned potential PET-MAD (133 atoms): 515 s on 16 vCPUs (Intel Xeon).", "r²SCAN+rVV10 single point on a slab in our DFT code, with a search for lower electronic states, 2 runs (128 to 133 atoms): 523 to 1,284 s each on 16 vCPUs (AMD EPYC, Intel Xeon).", "optB88-vdW single point on a slab in our DFT code, with a search for lower electronic states, 2 runs (128 to 133 atoms): 99 to 152 s each on 16 vCPUs (AMD EPYC).", "RPBE single point on a slab in our DFT code, with a search for lower electronic states, 2 runs (128 to 133 atoms): 80 to 121 s each on 16 vCPUs (AMD EPYC).", "rev-vdW-DF2 force constants of an adsorbate by finite differences in our DFT code (133 atoms): 2,029 s on 16 vCPUs (Intel Xeon)."]}